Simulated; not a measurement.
{"series": "Reductive elimination of H–OMe from MH2(OMe), in the gas", "what_changes": "the central atom, M", "about": "These values are gathered from the members' own records, and the series may have further members that aren't given here. A pair of members is compared in the methods that have both. The methods disagree on it if two put it in opposite orders, each by more than any stated margin, and it's otherwise too close to tell if one is within that margin. Signs are counted likewise. A percentage is null where the mean size is within the margin. Agreement between methods doesn't show that they're right.", "quantities": [{"quantity": "the reaction's enthalpy at 298 K, in kJ/mol", "methods_and_checks": ["Single points, in Gaussian bases, on PBE0-D3(BJ) structures, with shared vibrational and spin–orbit terms. CCSD(T) is in a triple-zeta basis, with MP2's correction to quadruple zeta. A member may never have been made. The check that follows covers only the members that are marked as within it. On 16 measured enthalpies of reductive elimination (of H2, CH4, SiH4 or a halogen, mostly from groups 13 and 14), ωB97M-V is off by a mean of 11 kJ/mol (3.7%), and passes the marks that were set beforehand."], "members": [{"member": "BH2(OMe)", "note": "The DFT code warned of BH in r²SCAN-D4 (unstable start), so that method's value is less sure.", "ωB97M-V": 499.4, "PBE0-D3(BJ)": 516.5, "r²SCAN-D4": 521.1, "ωB97M(2)": 505.0, "CCSD(T)": 481.2}, {"member": "AlH2(OMe)", "ωB97M-V": 247.7, "PBE0-D3(BJ)": 249.6, "r²SCAN-D4": 274.3, "ωB97M(2)": 249.7, "CCSD(T)": 250.0}, {"member": "GaH2(OMe)", "ωB97M-V": 121.1, "PBE0-D3(BJ)": 126.7, "r²SCAN-D4": 147.0, "ωB97M(2)": 131.9, "CCSD(T)": 123.5}, {"member": "InH2(OMe)", "ωB97M-V": 41.6, "PBE0-D3(BJ)": 37.2, "r²SCAN-D4": 54.1, "ωB97M(2)": 41.7, "CCSD(T)": 29.1}, {"member": "PH2(OMe)", "ωB97M-V": 229.5, "PBE0-D3(BJ)": 213.8, "r²SCAN-D4": 212.3, "ωB97M(2)": 223.2, "CCSD(T)": 212.2}, {"member": "AsH2(OMe)", "ωB97M-V": 132.5, "PBE0-D3(BJ)": 133.0, "r²SCAN-D4": 136.0, "ωB97M(2)": 141.0, "CCSD(T)": 128.8}, {"member": "SbH2(OMe)", "ωB97M-V": 94.1, "PBE0-D3(BJ)": 92.8, "r²SCAN-D4": 95.9, "ωB97M(2)": 100.2, "CCSD(T)": 91.0}, {"member": "BiH2(OMe)", "note": "BiH has a degenerate ground state, whose spin–orbit lowering (about 30 kJ/mol to first order) is treated only roughly, and may be missed in part or wholly. Every method shares that error.", "ωB97M-V": -0.2, "PBE0-D3(BJ)": 2.0, "r²SCAN-D4": 5.8, "ωB97M(2)": 4.6, "CCSD(T)": -0.7}], "agreement": {"margin": 4.0, "all methods": {"on_each_member's_sign": {"agree": 7, "disagree": 0, "too_close_to_tell": 1}, "on_each_pair's_order": {"agree": 27, "disagree": 1}}, "PBE0-D3(BJ) against ωB97M-V": {"on_each_member's_sign": {"agree": 7, "disagree": 0, "too_close_to_tell": 1}, "on_each_pair's_order": {"agree": 28, "disagree": 0}, "mean_difference": 0.738, "mean_absolute_difference_as_percent_of_the_mean_size": 3.6, "mean_absolute_difference_in_changes_between_members_as_percent_of_their_mean_size": 5.9}, "r²SCAN-D4 against ωB97M-V": {"on_each_member's_sign": {"agree": 7, "disagree": 0, "too_close_to_tell": 1}, "on_each_pair's_order": {"agree": 27, "disagree": 1}, "mean_difference": 10.1, "mean_absolute_difference_as_percent_of_the_mean_size": 8.4, "mean_absolute_difference_in_changes_between_members_as_percent_of_their_mean_size": 9.9}, "ωB97M(2) against ωB97M-V": {"on_each_member's_sign": {"agree": 7, "disagree": 0, "too_close_to_tell": 1}, "on_each_pair's_order": {"agree": 28, "disagree": 0}, "mean_difference": 3.95, "mean_absolute_difference_as_percent_of_the_mean_size": 3.2, "mean_absolute_difference_in_changes_between_members_as_percent_of_their_mean_size": 3.5}, "CCSD(T) against ωB97M-V": {"on_each_member's_sign": {"agree": 7, "disagree": 0, "too_close_to_tell": 1}, "on_each_pair's_order": {"agree": 28, "disagree": 0}, "mean_difference": -6.32, "mean_absolute_difference_as_percent_of_the_mean_size": 4.4, "mean_absolute_difference_in_changes_between_members_as_percent_of_their_mean_size": 5.6}}}, {"quantity": "the saddle point's enthalpy over the separate reactants at 298 K, in kJ/mol", "methods_and_checks": ["Single points, in Gaussian bases, on PBE0-D3(BJ) structures, with shared vibrational and spin–orbit terms. CCSD(T) is in a triple-zeta basis, with MP2's correction to quadruple zeta. A member may never have been made. The check that follows covers only the members that are marked as within it. A check on 9 measured activation energies (of β-hydride elimination from alkyls of B, Al and Ga, and of the decay of SiH4, Si2H6 and GeH4) missed its marks, as only 5 gave a saddle in PBE0. With ωB97M-V added for such saddles, 9 of the same cases give one, and ωB97M-V is off by a mean of 10 kJ/mol (6.3%), and most on Si2H6, whose saddle lies under its products. Its changes between like molecules are 83% off, and too few are clear for a verdict."], "members": [{"member": "BH2(OMe)", "note": "In enthalpy the saddle lies below the separate products, so parting those takes more than this barrier. The DFT code warned of BH in r²SCAN-D4 (unstable start), so that method's value is less sure.", "ωB97M-V": 454.5, "PBE0-D3(BJ)": 454.5, "r²SCAN-D4": 452.2, "ωB97M(2)": 463.3, "CCSD(T)": 455.8}, {"member": "AlH2(OMe)", "ωB97M-V": 295.3, "PBE0-D3(BJ)": 280.2, "r²SCAN-D4": 279.3, "ωB97M(2)": 299.7, "CCSD(T)": 296.1}, {"member": "GaH2(OMe)", "ωB97M-V": 234.4, "PBE0-D3(BJ)": 222.4, "r²SCAN-D4": 216.8, "ωB97M(2)": 239.4, "CCSD(T)": 233.5}, {"member": "InH2(OMe)", "ωB97M-V": 186.1, "PBE0-D3(BJ)": 169.0, "r²SCAN-D4": 161.5, "ωB97M(2)": 184.6, "CCSD(T)": 176.7}, {"member": "PH2(OMe)", "note": "The saddle is a singlet, and leads to products of that spin or to their complex. Reaching the triplet product needs a change of spin, and a saddle in that spin may lie lower.", "ωB97M-V": 266.4, "PBE0-D3(BJ)": 260.2, "r²SCAN-D4": 254.7, "ωB97M(2)": 267.4, "CCSD(T)": 265.9}, {"member": "AsH2(OMe)", "note": "The saddle is a singlet, and leads to products of that spin or to their complex. Reaching the triplet product needs a change of spin, and a saddle in that spin may lie lower.", "ωB97M-V": 212.1, "PBE0-D3(BJ)": 206.0, "r²SCAN-D4": 200.5, "ωB97M(2)": 213.1, "CCSD(T)": 209.0}, {"member": "SbH2(OMe)", "note": "The saddle is a singlet, and leads to products of that spin or to their complex. Reaching the triplet product needs a change of spin, and a saddle in that spin may lie lower.", "ωB97M-V": 197.7, "PBE0-D3(BJ)": 188.0, "r²SCAN-D4": 182.3, "ωB97M(2)": 195.7, "CCSD(T)": 190.9}, {"member": "BiH2(OMe)", "note": "The saddle is a singlet, and leads to products of that spin or to their complex. Reaching the triplet product needs a change of spin, and a saddle in that spin may lie lower. BiH has a degenerate ground state, whose spin–orbit lowering (about 30 kJ/mol to first order) is treated only roughly, and may be missed in part or wholly. Every method shares that error.", "ωB97M-V": 153.9, "PBE0-D3(BJ)": 145.1, "r²SCAN-D4": 140.6, "ωB97M(2)": 150.5, "CCSD(T)": 146.4}], "agreement": {"margin": 4.0, "all methods": {"on_each_member's_sign": {"agree": 8, "disagree": 0}, "on_each_pair's_order": {"agree": 28, "disagree": 0}}, "PBE0-D3(BJ) against ωB97M-V": {"on_each_member's_sign": {"agree": 8, "disagree": 0}, "on_each_pair's_order": {"agree": 28, "disagree": 0}, "mean_difference": -9.38, "mean_absolute_difference_as_percent_of_the_mean_size": 3.7, "mean_absolute_difference_in_changes_between_members_as_percent_of_their_mean_size": 6.4}, "r²SCAN-D4 against ωB97M-V": {"on_each_member's_sign": {"agree": 8, "disagree": 0}, "on_each_pair's_order": {"agree": 28, "disagree": 0}, "mean_difference": -14.1, "mean_absolute_difference_as_percent_of_the_mean_size": 5.6, "mean_absolute_difference_in_changes_between_members_as_percent_of_their_mean_size": 7.0}, "ωB97M(2) against ωB97M-V": {"on_each_member's_sign": {"agree": 8, "disagree": 0}, "on_each_pair's_order": {"agree": 28, "disagree": 0}, "mean_difference": 1.66, "mean_absolute_difference_as_percent_of_the_mean_size": 1.4, "mean_absolute_difference_in_changes_between_members_as_percent_of_their_mean_size": 4.8}, "CCSD(T) against ωB97M-V": {"on_each_member's_sign": {"agree": 8, "disagree": 0}, "on_each_pair's_order": {"agree": 28, "disagree": 0}, "mean_difference": -3.26, "mean_absolute_difference_as_percent_of_the_mean_size": 1.5, "mean_absolute_difference_in_changes_between_members_as_percent_of_their_mean_size": 4.8}}}]}